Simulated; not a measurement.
{"formula": "Mg(HSO4)2·H2O", "space_group": "P2_1/c", "property": "relaxed structure and formation energy", "method": {"name": "r²SCAN+rVV10", "program": "dft", "known_error": "On layered crystals in our tests, it missed measured formation enthalpies by 0.08 eV per atom and volumes by 1.9% on average. Its competing phases and elements may have used any of our builds. Put on one zero, their energies agreed within 0.13 meV per atom in nine of ten, but about one magnetic run in fifty ended in another state."}, "notes": ["The hull is built from a list of measured and predicted phases of these elements, in the same method. Most of those were relaxed by a learned potential and then loosely by DFT, which in a few left the potential's cell as it was.", "The formation energy leaves out zero-point energy, which matters with so much hydrogen.", "A label such as H1 counts that element's sites, in the structure's order.", "The formation energy is relative to hcp Mg, H₂ molecules, orthorhombic S₈ and O₂ molecules.", "The gap in r²SCAN+rVV10 is typically 20 to 30% too narrow, by our tests."], "caution": "Some of these results are doubtful; see the notes after them.", "structure": {"cell": {"a": 8.505, "b": 4.923, "c": 15.893, "beta": 110.31}, "sites": [["Mg", "4e", 0.2425, 0.2467, 0.4896], ["H", "4e", 0.1548, 0.0647, 0.235], ["H", "4e", 0.1943, 0.6108, 0.2466], ["H", "4e", 0.3076, 0.718, 0.8265], ["H", "4e", 0.4172, 0.7351, 0.7256], ["S", "4e", 0.001, 0.7448, 0.3879], ["S", "4e", 0.4711, 0.7409, 0.6036], ["O", "4e", 0.0424, 0.0306, 0.4054], ["O", "4e", 0.0922, 0.2413, 0.2166], ["O", "4e", 0.1168, 0.1405, 0.0725], ["O", "4e", 0.1493, 0.5732, 0.4064], ["O", "4e", 0.2603, 0.7228, 0.7612], ["O", "4e", 0.3208, 0.5953, 0.0657], ["O", "4e", 0.3813, 0.1438, 0.4102], ["O", "4e", 0.4449, 0.0433, 0.0759], ["O", "4e", 0.4807, 0.2493, 0.7928]], "relaxed_in": "r²SCAN+rVV10", "before_relaxation": {"source": "a measured one from the Crystallography Open Database", "space_group": "P2_1/c", "cell": {"a": 8.623, "b": 5.014, "c": 16.128, "beta": 110.29}, "sites": [["Mg", "4e", 0.2416, 0.2474, 0.4885], ["H", "4e", 0.143, 0.09, 0.228], ["H", "4e", 0.171, 0.68, 0.231], ["H", "4e", 0.283, 0.7, 0.813], ["H", "4e", 0.455, 0.72, 0.725], ["S", "4e", 0.0023, 0.7452, 0.3894], ["S", "4e", 0.4691, 0.7403, 0.6011], ["O", "4e", 0.0498, 0.0227, 0.4049], ["O", "4e", 0.0917, 0.241, 0.212], ["O", "4e", 0.1119, 0.159, 0.0689], ["O", "4e", 0.1426, 0.5679, 0.4067], ["O", "4e", 0.2552, 0.7209, 0.7584], ["O", "4e", 0.327, 0.5875, 0.0637], ["O", "4e", 0.3812, 0.1571, 0.41], ["O", "4e", 0.4352, 0.0345, 0.0734], ["O", "4e", 0.4868, 0.249, 0.7975]]}}, "values": {"formation_energy_eV_per_atom": -1.588, "energy_above_hull_meV_per_atom": 0, "cohesive_energy_eV_per_atom": 4.27, "band_gap_eV": 6.73, "gap_is_direct": true, "least_direct_gap_eV": 6.73, "density_g_per_cm3": 2.52, "volume_Å3_per_atom": 9.75, "magnetic_order": "none", "dimensions_of_bonding": 2, "is_polar": false, "nearest_neighbours_Å": {"H–O": 0.97, "S–O": 1.45, "Mg–O": 2.04}, "neighbours": {"Mg": "6 O at 2.04 to 2.07 Å [MgO₆ octahedron, angles 86 to 95°]", "H1 and H4": "1 O at 1.01 Å, facing 1 O at 1.62 to 1.65 Å (O–H···O 176 to 177°)", "H2 and H3": "1 O at 0.97 Å, facing 1 O at 2.00 to 2.18 Å (O–H···O 126 to 171°)", "S1 and S2": "4 O at 1.45 to 1.57 Å", "O1, O3, O4, O6, O7 and O8": "1 S at 1.45 to 1.46 Å and 1 Mg at 2.04 to 2.07 Å", "O2 and O9": "1 H at 1.01 Å and 1 S at 1.55 to 1.57 Å", "O5": "2 H at 0.97 Å (105° apart)"}, "lowest_mixture_of_other_formulas": [{"formula": "MgSO4·H2O", "space_group": "C2/c", "share_of_atoms": 0.422, "formation_energy_eV_per_atom": -1.841, "structure_is_from": "the Materials Project"}, {"formula": "Mg(H2SO4)2(HSO4)2", "space_group": "P2_1/c", "share_of_atoms": 0.422, "formation_energy_eV_per_atom": -1.457, "structure_is_from": "the Materials Project"}, {"formula": "(H3O)HSO4", "space_group": "P2_1/c", "share_of_atoms": 0.156, "formation_energy_eV_per_atom": -1.214, "structure_is_from": "the Materials Project"}], "energy_above_that_mixture_meV_per_atom": -8}, "measured": ["The calculation began from the structure of COD 1100086 (Worzala et al., Zeitschrift für anorganische und allgemeine Chemie, 1991, doi:10.1002/zaac.19915960122).", "Measured: volume 10.22 Å³/atom (diffraction)."], "notes_on_the_results": {"notes": ["DFT reaches this structure both by itself and after a learned potential has taken the relaxation's first steps. No distortion of lower symmetry was looked for, except any that an order of spins or orbitals brings, so the crystal may be unstable against one.", "Through its 6 O, Mg shares corners with 6 S. Through its 4 O, each S shares corners with 3 Mg.", "The strongest bonds, judged by their lengths, form layers and separate H₂O groups, and the shortest contact between those is H–O at 1.62 Å. Between atoms other than H it is O–O at 2.63 Å.", "Learned potentials relaxed some other structures of this formula and put them higher, and DFT didn't calculate them, so one may still be lower.", "The relaxed crystal is itself among the listed phases, one from the Materials Project, and the Materials Project or the COD lists a sample in its space group.", "No moments survive from a start with parallel spins.", "The band gap is direct, at Γ. The valence bands are as high at the zone-boundary point k = (0.5, 0.5, 0), to within 0.01 eV. Here k is in the reciprocal axes of the conventional cell."]}, "run_times": {"relaxation_and_ground_state": ["The learned potential PET-MAD, first guess at the structure, which DFT may not use (64 atoms): 28 s on 4 vCPUs (AMD EPYC).", "r²SCAN+rVV10 single point, 2 runs (64 atoms, 18 k-points, spin-polarised): 16 to 17 s each on 16 vCPUs (AMD EPYC).", "r²SCAN+rVV10 relaxation, 3 runs (64 atoms): from 25 s (12 k-points, 9 steps) to 26 s (64 k-points, 2 steps) on 16 vCPUs, summing to 77 s.", "r²SCAN+rVV10 single point with band energies, 2 runs (64 atoms, 18 k-points): 16 s (bands at 21 k-points) and 27 s (bands at 54 k-points) on 16 vCPUs (AMD EPYC).", "Together these used 43 vCPU-minutes."]}}